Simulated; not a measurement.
{"formula": "BiCoIrO6", "space_group": "P4_2nm", "property": "refractive index and optical absorption", "method": {"name": "r²SCAN+U by independent particles, moved to HSE06's gap, without excitons, local fields, phonons or spin–orbit coupling", "program": "dft", "known_error": "We have no test on magnets, and in our tests on 54 other crystals with direct gaps over 1.2 eV, it missed the refractive index measured below the gap by 3% on average."}, "notes": ["Those differ slightly, which adds to the error of any difference between the runs, and can by itself fail a check.", "Spin–orbit coupling, which is left out, may change the gap and this spectrum.", "The onsets share the error of HSE06's gap. In our tests on 44 magnetic insulators of 3d metals, HSE06 missed the measured gap, mostly an edge of absorption, by 0.7 eV on average, and was usually too wide.", "The remaining notes are on the crystal's structure and ground state.", "The magnetic orders were compared without spin–orbit coupling, which is strong on Ir, and can change which is lowest.", "r²SCAN+U can choose the wrong magnetic order, or give one to a crystal that really has none."], "caution": "Some of these results are doubtful; see the notes after them.", "values": {"refractive_index_at_long_wavelengths": 3.52, "electronic_permittivity": 12.4, "refractive_index_at_589_nm": 3.18, "refractive_index_at_589_nm_by_polarisation": {"across c": 2.87, "along c": 3.74}, "birefringence_at_long_wavelengths": 0.684, "birefringence_at_589_nm": 0.873, "abbe_number": null, "onset_of_direct_absorption_at_1_per_μm_eV": 1.07, "onset_above_band_gap_eV": 0.17, "onset_of_direct_absorption_at_10_per_μm_eV": 1.22, "direct_absorption_at_589_nm_per_μm": 33, "efficiency_of_an_ideal_solar_cell_0.5_μm_thick_by_direct_absorption_percent": 25.4}, "structure": {"cell": {"a": 4.684, "c": 9.66}, "sites": [["Bi", "2a", 0, 0, 0], ["Co", "2a", 0, 0, 0.3309], ["Ir", "2a", 0, 0, 0.6679], ["O", "4c", 0.1796, 0.1796, 0.5051], ["O", "4c", 0.1938, 0.1938, 0.8187], ["O", "4c", 0.2091, 0.2091, 0.1714]], "relaxed_in": "r²SCAN+U (U = 2.3 eV on Co)", "starting_structure": "a calculated one from the Alexandria database"}, "ground_state": {"method": "r²SCAN+U", "program": "dft", "energy_above_hull_meV_per_atom": 23, "magnetic_order": "antiferromagnetic"}, "notes_on_the_results": {"notes": ["Every transition is moved up by 0.64 eV, which makes the least direct gap 1.03 eV, as in HSE06. The band gap in HSE06 is 0.91 eV, and without phonons nothing is absorbed between the two.", "The transition across r²SCAN+U's least direct gap is forbidden or nearly so: its Kane energy 2|p|²/m is under 0.01 eV. No transition at that point up to 3.0 eV higher has a mean Kane energy of 1 eV.", "Some polarisation reaches 1 per μm at 1.05 eV, and at 1.17 eV all of them do, a spread of 0.11 eV. By axis, it is first reached at 1.05 eV across c and 1.17 eV along c.", "Up to 8 eV, the mean ε₂, smoothed, has peaks of 13 at 1.7 eV and 10 at 3.2 eV.", "Light of 589 nm lies above the direct gap, so the index there is the real part of a complex one, which we haven't tested and which can change fast with the wavelength. The mean index doesn't rise from 656 nm to 486, where it is 3.29 and 2.78, so it has no Abbe number.", "Sunlight (AM1.5G) offers 52.1 mA/cm² above the band gap of 0.91 eV, of which a film 500 nm thick on a mirror, with no reflection at its front, absorbs 44.9 by direct transitions. With only the radiative loss of a perfect absorber with that gap, a film's efficiency would be 25.4%. That is as uncertain as the absorption near the edge.", "The shift exceeds the gap that it corrects, so the strength of the absorption near the edge is uncertain. Where that absorption is strong, the index is uncertain too, even at long wavelengths. In a magnet one shift for all transitions is crude, and those within an ion's own shell, which colour many such crystals, are missing. With Bi, spin–orbit coupling could lower the edge by anything from almost nothing to about 1.2 eV, depending on which states form it. If p, d or f levels of Bi and Ir form a band edge, spin–orbit coupling mixes them, which can brighten a weak or forbidden transition, though not one that parity forbids, and can shrink the spread between polarisations.", "HSE06 can hold up moments and open a false gap in a compound of a 4d or 5d metal that is really a metal, as many ruthenates and molybdates are.", "The remaining notes are on the crystal's structure and ground state.", "The ground state's band edges weren't searched for again with spin–orbit coupling, so its gap with that may be too wide.", "The crystal has moments on Ir, which has no U, and in our tests on such compounds so narrow a gap in r²SCAN+U was typically a seventh of HSE06's."]}, "run_times": {"this_property": ["HSE06 single point with band energies (36 atoms, 32 k-points, bands at 3 k-points, spin-polarised): 2.1 min on 32 vCPUs (AMD EPYC).", "PBEsol+U single point, 6 runs (36 atoms, 9 k-points, spin-polarised): 20 to 28 s each on 4 vCPUs (AMD EPYC), summing to 2.3 min.", "PBEsol+U search for the lowest filling of the orbitals (36 atoms, 9 k-points, spin-polarised, light settings): 6.4 min on 4 vCPUs (AMD EPYC).", "HSE06 single point with band energies (36 atoms, 32 k-points, bands at 3 k-points, spin-polarised): 5.9 min on 32 vCPUs (AMD EPYC).", "r²SCAN+U single point with independent-particle optics, 2 runs (36 atoms, 243 k-points, spin-polarised): 2.8 min (1 k-point for the optics, 81 empty bands) and 46 min (137 empty bands) on 16 vCPUs.", "Together these used 18 vCPU-hours."]}}